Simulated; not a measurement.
{"formula": "HfV2Ni4As4", "space_group": "Pm", "property": "magnetic ground state among collinear orders", "method": {"name": "r²SCAN", "program": "dft", "known_error": "On metals of V to Ni other than oxides and halides in our tests, it told rightly whether a magnet has a net moment or is an antiferromagnet in 82 of 96, made strong magnets' net moments 14% too large on average, and gave moments to 13 of 22 that have no magnetic order. Its competing phases and elements may have used any of our builds. Put on one zero, their energies agreed within 0.13 meV per atom in nine of ten, but about one magnetic run in fifty ended in another state."}, "notes": ["The moments are spins alone, and a site's is that within a sphere whose radius is about 0.4 of its atom's shortest bond.", "A label such as V1 counts that element's sites, in the structure's order.", "The values with spin–orbit coupling rest on a further run, with no atom moved and the spins started along c. All the others leave it out.", "Plain r²SCAN's moments in the antiferromagnetic metals that we tested were about right where the measured ones are large, but 1 to 2 μB too high where those are about 2 μB or less. Plain r²SCAN also gives moments, small or large, to many metals that have no magnetic order."], "caution": "Some of these results are doubtful; see the notes after them.", "structure": {"cell": {"a": 6.105, "b": 3.742, "c": 7.026, "beta": 90.55}, "sites": [["Hf", "1a", 0, 0, 0], ["V", "1b", 0.064, 0.5, 0.3694], ["V", "1b", 0.5455, 0.5, 0.497], ["Ni", "1a", 0.3707, 0, 0.2488], ["Ni", "1a", 0.8879, 0, 0.6259], ["Ni", "1b", 0.156, 0.5, 0.7414], ["Ni", "1b", 0.6834, 0.5, 0.1232], ["As", "1a", 0.2762, 0, 0.576], ["As", "1a", 0.759, 0, 0.3174], ["As", "1b", 0.3087, 0.5, 0.0594], ["As", "1b", 0.7546, 0.5, 0.7964]], "relaxed_in": "r²SCAN", "starting_structure": "a calculated one from the Open Quantum Materials Database"}, "values": {"magnetic_order": "antiferromagnetic", "kind_of_order_is_decided_in_this_method": true, "net_moment_μB_per_formula_unit": 0.0, "site_moments_μB": {"V1": [1.76, -1.76], "V2": [1.45, -1.45], "Ni3": [0.06, -0.06], "Ni4": [0.14, -0.14], "As3": [0.04, -0.04], "As4": [0.04, -0.04]}, "with_spin_orbit": {"sizes_of_spin_moments_μB": {"V": {"from": 1.45, "to": 1.76}}}, "without_it_on_the_same_k_points": {"sizes_of_spin_moments_μB": {"V": {"from": 1.45, "to": 1.76}}}, "list_of_orders": [{"order": "the ground state's order (spins opposed in all of the V1–V2 pairs at 3.06 Å, all at 3.36 Å, all of the V1–V1 pairs at 3.72 Å and none of the V1–V2 pairs at 6.75 Å)", "energy_meV_per_magnetic_atom": -46}, {"order": "spins opposed in all of the V1–V2 pairs at 3.06 Å, all at 3.36 Å, all of the V1–V1 pairs at 3.72 Å and all of the V1–V2 pairs at 6.75 Å", "energy_meV_per_magnetic_atom": -41}, {"order": "spins opposed in all of the V1–V2 pairs at 3.06 Å, all at 3.36 Å, none of the V1–V1 pairs at 3.72 Å and all of the V1–V2 pairs at 6.75 Å", "energy_meV_per_magnetic_atom": -14.8}, {"order": "parallel spins", "energy_meV_per_magnetic_atom": 0}]}, "ground_state": {"method": "r²SCAN", "program": "dft", "energy_above_hull_meV_per_atom": 0}, "notes_on_the_results": {"notes": ["By their coarse meshes of k-points, the list's energies can be several meV off.", "Spins are opposed in all of the V1–V2 pairs at 3.07 Å and in all at 3.30 Å.", "This is the lowest state found from 17 collinear starts. The list's distances and energies, per V, are from rougher runs with fewer k-points, on the structure relaxed from parallel spins. With the two compared states relaxed and with the full k-points, this state lies 62 meV per V below parallel spins. The list leaves out further states, from −9.9 up."]}}